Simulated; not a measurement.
{"formula": "EuBi2", "space_group": "Cmcm", "property": "magnetic ordering temperature, exchange couplings and magnons", "method": {"name": "r²SCAN+U (U = 5.4 eV on Eu) linear response, with a classical Monte Carlo", "program": "The DFT code and UppASD 6.0.2"}, "notes": ["These values belong to the calculated collinear order, which may well not be the real one, and another order would have others.", "The spins are turned slightly, with all the electrons free to relax, and the energy is mapped on E = −Σ J e·e over pairs of unit vectors, so a positive J favours parallel spins.", "The model leaves out anisotropy, which can hold a collinear order against a small gain.", "The Curie–Weiss temperature is much rougher than an ordering temperature, and can have the wrong sign where couplings compete.", "A coupling's neighbours are the number of such pairs that an atom of its first site has, on average.", "The values leave out spin–orbit coupling.", "The remaining notes are on the crystal's structure and ground state.", "r²SCAN can make the volume of a compound of divalent Eu 5% too small."], "caution": "Some of these results are doubtful; see the notes after them.", "structure": {"cell": {"a": 4.764, "b": 17.229, "c": 4.556}, "sites": [["Eu", "4c", 0, 0.1009, 0.25], ["Bi", "4c", 0, 0.436, 0.25], ["Bi", "4c", 0, 0.7459, 0.25]], "relaxed_in": "r²SCAN+rVV10", "starting_structure": "a calculated one from the Materials Project"}, "values": {"neel_temperature_K": null, "mean_field_temperature_K": null, "curie_weiss_temperature_K": -46, "model_keeps_the_order": false, "magnon_bandwidth_meV": null, "mean_spins_with_what_they_induce_μB": {"Eu": 7.05}, "chief_couplings": [{"pair": "Eu–Eu", "distance_Å": 4.16, "neighbours": 2, "spins": "parallel", "J_meV": 0.86}, {"pair": "Eu–Eu", "distance_Å": 4.76, "neighbours": 2, "spins": "opposed", "J_meV": -0.29}, {"pair": "Eu–Eu", "distance_Å": 6.1, "neighbours": 4, "spins": "half opposed", "J_meV": -0.77}, {"pair": "Eu–Eu", "distance_Å": 6.59, "neighbours": 4, "spins": "opposed", "J_meV": -1.36}, {"pair": "Eu–Eu", "distance_Å": 9.03, "neighbours": 4, "spins": "opposed", "J_meV": -0.44}, {"pair": "Eu–Eu", "distance_Å": 9.09, "neighbours": 4, "spins": "half opposed", "J_meV": -0.41}]}, "ground_state": {"method": "r²SCAN+rVV10", "program": "dft", "energy_above_hull_meV_per_atom": 0, "magnetic_order": "antiferromagnetic"}, "notes_on_the_results": {"notes": ["Europium's couplings are weak, so they can be sensitive to the PAW data, to the U, and to the orbitals on which that acts, which here are orthogonalised pseudo-atomic ones.", "In this calculation it is a metal.", "All of one atom's couplings add up to: Eu +9.70 meV. In such a sum each counts as positive where it favours this order. The model fades them out between 12 and 24 Å, and each sum is of the faded ones, though the chief couplings are given whole. In the model, parallel spins lie 11 meV per spin above this order, with the structure held.", "Cooled in UppASD, the model ends in a spiral or canted state, 0.19 meV per spin below this order. That gain is 3.7% of the cooled state's energy. In that state the Eu–Eu pairs at 6.10 Å that are opposed in this order have a mean cosine of +0.08, and the Eu–Eu pairs at 9.09 Å that are parallel in this order have a mean cosine of −0.46.", "In a classical Monte Carlo (UppASD) the cooled state orders at 29 K, against 39 K in mean field. Since that state isn't the collinear order that was calculated, neither of its temperatures is given as a value. Couplings from small turns may not hold so far from the calculated order, so they suggest only that turning some spins would lower it.", "The response is on a k-mesh of 252 points, with a smearing of 0.1 eV.", "A metal's distant couplings converge slowly. In our test on 142 metals of up to 16 atoms, by the force theorem, a k-mesh 1.5 times as fine, with the couplings faded out by 36 Å, changed the mean-field temperature by a median 1%. It changed those stiffnesses and magnon speeds that we would give as values by a median 3%, and one in ten by over 14%, and it reversed the order's stability against small turns in 9 of the metals.", "The remaining notes are on the crystal's structure and ground state.", "r²SCAN puts europium's filled 4f states too high, which often closes a gap. In that functional the crystal's electrons nearly fill whole bands, so the real one may well be a semiconductor.", "r²SCAN+rVV10 can choose the wrong magnetic order in a metal."]}, "run_times": {"this_property": ["r²SCAN+U single point (12 atoms, 36 k-points, spin-polarised, light settings): 14 s on 4 vCPUs (AMD EPYC).", "r²SCAN+U single point with exchange couplings (12 atoms, 252 k-points, spin-polarised): 24 min on 16 vCPUs (Intel Xeon).", "UppASD, classical Heisenberg Monte Carlo temperature scan with the model's ground state (4 spins and 1,252 couplings per cell, supercells of some thousands of spins): 4.5 min on 2 vCPUs (AMD EPYC).", "Together these used 6.6 vCPU-hours."]}}